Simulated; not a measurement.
{"formula": "Ti6C5", "space_group": "C2/m", "property": "shifts of the vibrations at Γ with pressure", "method": {"name": "harmonic modes at Γ, from force constants by perturbation theory in r²SCAN, in cells with 2% less and more volume, with the shape and atoms relaxed", "program": "The DFT code, with our own scripts for the modes and their slopes", "known_error": "In our only test on a metal, Sb, the slope was nearly twice the measured one, while in 14 insulators without moments, half of 62 measured slopes, all under 10 cm⁻¹ per GPa, were met within 0.4."}, "notes": ["A Grüneisen parameter is −d ln ν/d ln V, and a slope is that times the frequency over the bulk modulus, both at zero pressure and 0 K.", "In our tests on 20 non-magnetic metals in r²SCAN, 1.5 times the k-points along each axis changed the highest line's Grüneisen parameter by 3% or less in 18, and by 10 and 14% in the other two.", "In our tests, two codes' Grüneisen parameters differed by up to 0.15 for lines above 170 cm⁻¹, and mostly by up to 0.4 for those from 90 to 150, and none under 90 was compared.", "The cell's angles change too, so the axes' changes needn't add up to the volume's.", "The k-points can move a metal's low modes far: in our tests a denser mesh raised one by half in one metal, and made a large imaginary one real in another."], "caution": "Some of these results are doubtful; see the notes after them.", "structure": {"cell": {"a": 5.316, "b": 9.181, "c": 5.313, "beta": 109.61}, "sites": [["Ti", "4i", 0.2369, 0, 0.7637], ["Ti", "8j", 0.2389, 0.1755, 0.2455], ["C", "2a", 0, 0, 0], ["C", "4g", 0, 0.3333, 0], ["C", "4h", 0, 0.1667, 0.5]], "relaxed_in": "r²SCAN", "starting_structure": "a calculated one, made by putting other elements into a structure from the Materials Project or the Crystallography Open Database and relaxing it with the learned potential PET-OMat"}, "values": {"highest_mode_slope_cm-1_per_GPa": 3.0, "highest_mode_gruneisen_parameter": 0.9, "least_gruneisen_parameter_of_modes_from_50_cm-1": 0.9, "modes": [{"frequency_cm-1": 260, "symmetry": "Bg", "allowed_in": "Raman", "gruneisen_parameter": 1.45, "slope_cm-1_per_GPa": 1.8, "kinetic_energy_and_motion": "Ti 100%"}, {"frequency_cm-1": 263, "symmetry": "Ag", "allowed_in": "Raman", "gruneisen_parameter": 1.7, "slope_cm-1_per_GPa": 2.1, "kinetic_energy_and_motion": "Ti 100%"}, {"frequency_cm-1": 271, "symmetry": "Bu", "allowed_in": "infrared", "gruneisen_parameter": 1.86, "slope_cm-1_per_GPa": 2.4, "kinetic_energy_and_motion": "Ti 99%"}, {"frequency_cm-1": 289, "symmetry": "Au", "allowed_in": "infrared", "gruneisen_parameter": 1.67, "slope_cm-1_per_GPa": 2.2, "kinetic_energy_and_motion": "Ti 99%"}, {"frequency_cm-1": 291, "symmetry": "Bg", "allowed_in": "Raman", "gruneisen_parameter": 1.28, "slope_cm-1_per_GPa": 1.7, "kinetic_energy_and_motion": "Ti 99%"}, {"frequency_cm-1": 297, "symmetry": "Bu", "allowed_in": "infrared", "gruneisen_parameter": 1.39, "slope_cm-1_per_GPa": 1.9, "kinetic_energy_and_motion": "Ti 97%"}, {"frequency_cm-1": 299, "symmetry": "Ag", "allowed_in": "Raman", "gruneisen_parameter": 1.37, "slope_cm-1_per_GPa": 1.9, "kinetic_energy_and_motion": "Ti 100%"}, {"frequency_cm-1": 314, "symmetry": "Bu", "allowed_in": "infrared", "gruneisen_parameter": 1.23, "slope_cm-1_per_GPa": 1.8, "kinetic_energy_and_motion": "Ti 99%"}, {"frequency_cm-1": 315, "symmetry": "Ag", "allowed_in": "Raman", "gruneisen_parameter": 1.6, "slope_cm-1_per_GPa": 2.4, "kinetic_energy_and_motion": "Ti 98%"}, {"frequency_cm-1": 318, "symmetry": "Bg", "allowed_in": "Raman", "gruneisen_parameter": 1.29, "slope_cm-1_per_GPa": 1.9, "kinetic_energy_and_motion": "Ti 99%"}, {"frequency_cm-1": 355, "symmetry": "Bg", "allowed_in": "Raman", "gruneisen_parameter": 1.09, "slope_cm-1_per_GPa": 1.8, "kinetic_energy_and_motion": "Ti 99%"}, {"frequency_cm-1": 379, "symmetry": "Ag", "allowed_in": "Raman", "gruneisen_parameter": 1.06, "slope_cm-1_per_GPa": 1.9, "kinetic_energy_and_motion": "Ti 99%"}, {"frequency_cm-1": 388, "symmetry": "Au", "allowed_in": "infrared", "gruneisen_parameter": 1.15, "slope_cm-1_per_GPa": 2.1, "kinetic_energy_and_motion": "Ti 99%"}, {"frequency_cm-1": 401, "symmetry": "Au", "allowed_in": "infrared", "gruneisen_parameter": 1.09, "slope_cm-1_per_GPa": 2.0, "kinetic_energy_and_motion": "Ti 100%"}, {"frequency_cm-1": 428, "symmetry": "Ag", "allowed_in": "Raman", "gruneisen_parameter": 1.21, "slope_cm-1_per_GPa": 2.4, "kinetic_energy_and_motion": "Ti 100%"}, {"frequency_cm-1": 526, "symmetry": "Bu", "allowed_in": "infrared", "gruneisen_parameter": 1.57, "slope_cm-1_per_GPa": 3.9, "kinetic_energy_and_motion": "C 99%; stretches Ti–C"}, {"frequency_cm-1": 545, "symmetry": "Au", "allowed_in": "infrared", "gruneisen_parameter": 1.57, "slope_cm-1_per_GPa": 4.0, "kinetic_energy_and_motion": "C 89%; stretches Ti–C"}, {"frequency_cm-1": 546, "symmetry": "Bg", "allowed_in": "Raman", "gruneisen_parameter": 1.57, "slope_cm-1_per_GPa": 4.0, "kinetic_energy_and_motion": "C 99%; stretches Ti–C"}, {"frequency_cm-1": 553, "symmetry": "Bu", "allowed_in": "infrared", "gruneisen_parameter": 1.57, "slope_cm-1_per_GPa": 4.0, "kinetic_energy_and_motion": "C 86%; stretches Ti–C"}, {"frequency_cm-1": 568, "symmetry": "Bu", "allowed_in": "infrared", "gruneisen_parameter": 1.51, "slope_cm-1_per_GPa": 4.0, "kinetic_energy_and_motion": "C 85%, Ti 15%; stretches Ti–C"}, {"frequency_cm-1": 582, "symmetry": "Ag", "allowed_in": "Raman", "gruneisen_parameter": 1.35, "slope_cm-1_per_GPa": 3.7, "kinetic_energy_and_motion": "C 98%; stretches Ti–C"}, {"frequency_cm-1": 583, "symmetry": "Bg", "allowed_in": "Raman", "gruneisen_parameter": 1.32, "slope_cm-1_per_GPa": 3.6, "kinetic_energy_and_motion": "C 99%; stretches Ti–C"}, {"frequency_cm-1": 591, "symmetry": "Au", "allowed_in": "infrared", "gruneisen_parameter": 1.28, "slope_cm-1_per_GPa": 3.5, "kinetic_energy_and_motion": "C 93%; stretches Ti–C"}, {"frequency_cm-1": 610, "symmetry": "Bg", "allowed_in": "Raman", "gruneisen_parameter": 1.27, "slope_cm-1_per_GPa": 3.6, "kinetic_energy_and_motion": "C 99%; stretches Ti–C"}, {"frequency_cm-1": 622, "symmetry": "Bu", "allowed_in": "infrared", "gruneisen_parameter": 1.18, "slope_cm-1_per_GPa": 3.4, "kinetic_energy_and_motion": "C 96%; stretches Ti–C"}, {"frequency_cm-1": 633, "symmetry": "Au", "allowed_in": "infrared", "gruneisen_parameter": 1.27, "slope_cm-1_per_GPa": 3.7, "kinetic_energy_and_motion": "C 99%; stretches Ti–C"}, {"frequency_cm-1": 669, "symmetry": "Bu", "allowed_in": "infrared", "gruneisen_parameter": 0.92, "slope_cm-1_per_GPa": 2.9, "kinetic_energy_and_motion": "C 97%; stretches Ti–C"}, {"frequency_cm-1": 672, "symmetry": "Bg", "allowed_in": "Raman", "gruneisen_parameter": 1.08, "slope_cm-1_per_GPa": 3.4, "kinetic_energy_and_motion": "C 99%; stretches Ti–C"}, {"frequency_cm-1": 679, "symmetry": "Ag", "allowed_in": "Raman", "gruneisen_parameter": 1.02, "slope_cm-1_per_GPa": 3.2, "kinetic_energy_and_motion": "C 98%; stretches Ti–C"}, {"frequency_cm-1": 725, "symmetry": "Bu", "allowed_in": "infrared", "gruneisen_parameter": 0.9, "slope_cm-1_per_GPa": 3.0, "kinetic_energy_and_motion": "C 99%; stretches Ti–C"}], "bulk_modulus_GPa": 215, "percent_change_of_axes_for_1_percent_of_volume": {"a": 0.35, "b": 0.34, "c": 0.32}}, "ground_state": {"method": "r²SCAN", "program": "dft", "energy_above_hull_meV_per_atom": 0, "magnetic_order": "none"}, "notes_on_the_results": {"notes": ["If it's really a metal, free electrons largely hide the infrared lines.", "A separate calculation of its harmonic spectrum, by frozen waves, found no imaginary mode at its own wavevectors."]}, "run_times": {"this_property": ["r²SCAN relaxation in a fixed cell, 7 runs (11 atoms, 768 k-points): from 14 s (3 steps) to 23 s (4 steps) on 16 vCPUs, summing to 2.2 min.", "r²SCAN DFPT Γ-point phonons with their ground state, 3 runs (11 atoms, 768 k-points): 13 to 37 min each on 16 vCPUs, summing to 68 min.", "Together these used 19 vCPU-hours."]}}